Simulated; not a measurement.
{"subject": "A step of wet etching: the Ge–Ge bond of Ge(GeH₃)₂(OH)–GeH₃, attacked in water by H₂O₂ with NH₃, as an oxidant, with 3 further water molecules", "context": "The cluster is a free molecule that stands for one site of germanium, with no lattice to hold it. The etchant is met in the SC-1 clean. Clusters and etchants are crossed systematically, so this needn't be a workable etch, and one step's rate isn't a film's etch rate.", "cluster_smiles": "[OH][Ge:1]([GeH3])([GeH3])[GeH3:2]", "etchant_smiles": "[OH:3][OH:4].N", "numbered_atoms": "1 is the centre, 2 leaves it, and 3 or an atom like it attacks, and parts from 4. Protons on N, O, S and halogens are free to move, so the names are of the starting forms.", "total_charge": 0, "method": {"search": "A learned potential (OrbMol-v2), with a correction for the solvent that we fitted to DFT, searched at random for the complexes, intermediates and saddles, with protons passing directly or by way of the other molecules. It kept only paths on which the named etchant breaks the named bond, though a water may bind the centre too, and which leave the cluster's other bonds whole. So an attack by another of the molecules, on another bond or on a capping group may be faster. Most of that search ran on a quicker network that we taught to copy the potential, which then refined the lowest. All structures are closed shells, so no path by way of radicals, or of the solid's own electrons and holes, was searched.", "structures_and_vibrations": "B3LYP-D4 in PySCF, in a C-PCM continuum of water with SMD's radii (but at least 2 Å for metals), then converged the lowest candidates, followed each saddle downhill to both its ends by relaxations in short steps, and gave the vibrations, by differences of its forces. Its basis is def2-SVP on H to F, and def2-TZVP on heavier atoms without the main groups' f functions, with diffuse functions on N, chalcogens and halogens. Every structure, vibration and energy here is from DFT or beyond. ", "energies": "Final energies are single points by PySCF, in the def2-TZVPD basis with density fitting, in SMD's continuum of water at 25 °C, with SMD18's radii for Br and I and at least 2 Å for each metal. Elements past Kr have def2's scalar-relativistic core potentials, and there is no other relativity, no spin–orbit coupling and no counterpoise correction. The second continuum is C-PCM, with 1.2 times the van der Waals radii (1.32 Å for H, and at least 2.4 Å for metals) and no surface tensions. The values in a vacuum are on the same structures. There most ions with two or more negative charges don't bind their last electrons, which only the basis holds in. CCSD(T) is a composite estimate of its basis limit in a vacuum, with ωB97M-V's solvation energy added: Hartree–Fock in quadruple zeta, MP2's correlation extrapolated from triple and quadruple zeta (both by PySCF), and Psi4's DLPNO-CCSD(T) less its local MP2 in triple zeta, with its normal cut-offs, but for a tight one on pairs and looser ones on triples. The bases are jun-cc-pV(n+d)Z for H, B to F and Al to Cl, cc-pwCVnZ for the d block, and aug-cc-pwCVnZ less its highest diffuse shell for the heavier p block, with core potentials from Cu on. The d block's outer cores and the heavier p block's d shells are correlated, and other cores are frozen. On 14 small reactions of ours, the local approximation was 0.014 eV (0.6% of their mean size) from canonical CCSD(T) on average, and at most 0.04 eV (3%), and bound every complex a little too weakly.", "charges_and_bond_orders": "Charges, Wiberg's bond orders (both in intrinsic atomic orbitals) and frontier levels are ωB97M-V's in SMD. Atoms are numbered by their lines in that point's own structure, and angles are in degrees.", "free_energies": "A free energy adds to each method's energy the zero-point and thermal terms of a rigid rotor and harmonic oscillator, with Grimme's free-rotor entropy for soft modes, at 1 mol/L. Each state is the lowest arrangement that was found for it, with no symmetry number or entropy of conformers, so values are for one bond. Changes of conformer and of hydrogen bonds, the moves of protons away from an intermediate's centre or within the reactants' and products' complexes, and a metal's uptake of water are all taken to be fast.", "barriers_and_rates": "The barrier is the largest rise in free energy along the path, from the separate reactants, their complex, or any intermediate that is reached before that rise's top. B3LYP-D4, with estimated thermal terms, judges which minima off the path are so reached. But where such a minimum seemed deep enough to raise the barrier, and its way in lay within about 30 kJ/mol of that top, ωB97M-V at 25 °C settles it for all methods. Every method's barrier is along the path that is lowest by ωB97M-V, which needn't be its own lowest. Rates are Eyring's, with no tunnelling or recrossing. The continuum is that of pure water at 25 °C at every temperature, which is a rough stand-in for a hot or concentrated bath, and its own entropy is counted in the energy. Bringing molecules together costs a gas's entropy here, so a barrier from the separate reactants probably grows too fast with temperature, by roughly 15 kJ/mol in 100 K, and these rates give no reliable activation energy."}, "known_errors": "These calculations missed their check against measurements, in every method. On 31 measured rates of molecules in water, ωB97M-V's barriers are 13 kJ/mol (17%) off on average, which is over a hundredfold in rate. It orders 49 of 53 clearly different pairs of molecules' rates rightly, but its differences are about as far off as the measured ones are large. Against 19 etch rates of Si, Ge and their compounds, each taken as one site's barrier, it's 27 kJ/mol (30%) off, and orders only 16 of 21 clear pairs rightly, so it doesn't predict selectivities. Its 22 activation energies are 30 kJ/mol (51%) too low on average. No molecule tested an oxidation, fluoride's attack on Si, or any bond of Si or Ge but Si–O, and nothing tested HfO₂, ZrO₂, a low-k film or any III–V compound but AlN. For bonds of Ge, ωB97M-V rightly makes SiGe slower than Si in TMAH, but with a barrier 40 kJ/mol (46%) too high. That of Ge in H₂O₂ is 57 (83%) too high, which wrongly makes it slower than Si there, though it really etches far faster. In our oxidations by peroxides, ωB97M-V is on average 14 kJ/mol (about 12% of the barrier) above CCSD(T) at 100 highest saddles whose O–O is over 1.7 Å, by up to 49, but on average level with it at 292 shorter ones. So a barrier with a long O–O is probably too high, and its choice between two mechanisms with unlike O–O lengths is unreliable. The products' complex is the lowest oxidised form that was found, which may lie further steps beyond the last saddle. In our own tests, three new searches in place of the one, with an earlier and less thorough way of following them up, moved 102 barriers by 4 kJ/mol (6%) on average, 13 of them by over 10, and by at most 26. Converging and vibrating the structures again in a triple-zeta basis on every atom moved 21 smaller cases' barriers by 1.2 kJ/mol (1.4%) on average, and by at most 4. The forces leave out the grid's response. Adding it, on a finer grid, moved 34 structures' free energies by 0.3 kJ/mol on average (0.4% of a typical barrier), and by at most 3.", "separate_reactants": {"about": "The zero of every level is the cluster alone at 1 mol/L, and the etchant together with its waters at 1 mol/L, each in the continuum. That leaves out the coming together of NH₃ and H₂O₂ from a dilute bath, whose free energy is +3 kJ/mol by ωB97M-V at 1 mol/L, from three waters round each.", "cluster": {"centre": "Ge2", "centre's_charge": 0.46, "centre's_neighbours": [{"atoms": "Ge2–Ge5", "group": "GeH₃, which leaves", "length_ang": 2.448, "bond_order": 0.95, "charge": 0.26}, {"atoms": "Ge2–O1", "group": "OH", "length_ang": 1.853, "bond_order": 0.73, "charge": -0.89, "hydrogen_bonds_accepted": 0, "angle_from_the_leaving_atom": 108}, {"atoms": "Ge2–Ge3", "group": "GeH₃", "length_ang": 2.44, "bond_order": 0.97, "charge": 0.28, "angle_from_the_leaving_atom": 113}, {"atoms": "Ge2–Ge4", "group": "GeH₃", "length_ang": 2.448, "bond_order": 0.95, "charge": 0.26, "angle_from_the_leaving_atom": 112}], "highest_filled_eV": -8.948, "lowest_empty_eV": 0.971}, "etchant_with_its_waters": {"molecules": "H₂O₂ + NH₃ + 3 H₂O", "highest_filled_eV": -10.094}}, "mechanism": "oxidation in several steps", "lowest_path_found": [{"point": "the reactants' complex", "molecules": "Ge₄H₁₀O + H₂O₂ + NH₃ + 3 H₂O", "free_energy_at_25_C_kJ_per_mol": {"ωB97M-V": 17.2, "PBE0-D3(BJ)": 13.4, "r²SCAN-D4": 15.7, "LC-ωPBE-D3(BJ)": 14.6, "ωB97M-V in C-PCM": 31.6}, "energy_without_thermal_terms_by_ωB97M-V_kJ_per_mol": -42.8, "centre": "Ge2", "centre's_charge": 0.43, "centre's_neighbours": [{"atoms": "Ge2–Ge5", "group": "GeH₃, which leaves", "length_ang": 2.445, "bond_order": 0.96, "charge": 0.27}, {"atoms": "Ge2–O1", "group": "OH", "length_ang": 1.857, "bond_order": 0.71, "charge": -0.81, "hydrogen_bonds_accepted": 2, "angle_from_the_leaving_atom": 107}, {"atoms": "Ge2–Ge3", "group": "GeH₃", "length_ang": 2.447, "bond_order": 0.96, "charge": 0.26, "angle_from_the_leaving_atom": 115}, {"atoms": "Ge2–Ge4", "group": "GeH₃", "length_ang": 2.442, "bond_order": 0.97, "charge": 0.28, "angle_from_the_leaving_atom": 112}], "imaginary_modes_counted_as_real_per_cm": ["21i", "5i"]}, {"point": "saddle 1", "what": "Between the two ends of its descents, Ge2–O7 forms and H24 moves from O7 to N8.", "unstable_mode_per_cm": "631i", "that_mode_mostly_changes": ["O7–H24", "N8–H24"], "free_energy_at_25_C_kJ_per_mol": {"ωB97M-V": 33.4, "PBE0-D3(BJ)": 36.3, "r²SCAN-D4": 27.1, "LC-ωPBE-D3(BJ)": 32.8, "ωB97M-V in C-PCM": 41.0}, "energy_without_thermal_terms_by_ωB97M-V_kJ_per_mol": -17.7, "note": "By ωB97M-V, with the thermal terms, it lies under a neighbouring minimum, and so is no barrier from that side.", "centre": "Ge2", "centre's_charge": 0.44, "centre's_neighbours": [{"atoms": "Ge2–Ge5", "group": "GeH₃, which leaves", "length_ang": 2.444, "bond_order": 0.96, "charge": 0.27}, {"atoms": "Ge2–O1", "group": "OH", "length_ang": 1.922, "bond_order": 0.6, "charge": -0.88, "hydrogen_bonds_accepted": 1, "angle_from_the_leaving_atom": 99}, {"atoms": "Ge2–Ge3", "group": "GeH₃", "length_ang": 2.439, "bond_order": 0.97, "charge": 0.28, "angle_from_the_leaving_atom": 118}, {"atoms": "Ge2–Ge4", "group": "GeH₃", "length_ang": 2.444, "bond_order": 0.96, "charge": 0.27, "angle_from_the_leaving_atom": 119}, {"atoms": "Ge2–O7", "group": "O(O)", "length_ang": 2.564, "bond_order": 0.14, "charge": -0.48, "hydrogen_bonds_accepted": 2, "angle_from_the_leaving_atom": 84}], "other_changing_bonds": [{"atoms": "O7–H24", "length_ang": 1.272, "bond_order": 0.37}, {"atoms": "N8–H24", "length_ang": 1.231, "bond_order": 0.5}]}, {"point": "intermediate 1", "what": "an adduct", "molecules": "Ge₄H₁₁O₃⁻ + NH₄⁺ + 3 H₂O", "free_energy_at_25_C_kJ_per_mol": {"ωB97M-V": 38.7, "PBE0-D3(BJ)": 41.1, "r²SCAN-D4": 35.3, "LC-ωPBE-D3(BJ)": 38.6, "ωB97M-V in C-PCM": 45.3}, "energy_without_thermal_terms_by_ωB97M-V_kJ_per_mol": -17.7, "centre": "Ge2", "centre's_charge": 0.44, "centre's_neighbours": [{"atoms": "Ge2–Ge5", "group": "GeH₃, which leaves", "length_ang": 2.447, "bond_order": 0.95, "charge": 0.25}, {"atoms": "Ge2–O1", "group": "OH", "length_ang": 1.928, "bond_order": 0.59, "charge": -0.88, "hydrogen_bonds_accepted": 1, "angle_from_the_leaving_atom": 100}, {"atoms": "Ge2–Ge3", "group": "GeH₃", "length_ang": 2.438, "bond_order": 0.96, "charge": 0.28, "angle_from_the_leaving_atom": 115}, {"atoms": "Ge2–Ge4", "group": "GeH₃", "length_ang": 2.437, "bond_order": 0.97, "charge": 0.28, "angle_from_the_leaving_atom": 117}, {"atoms": "Ge2–O6", "group": "O(O)", "length_ang": 2.501, "bond_order": 0.17, "charge": -0.53, "hydrogen_bonds_accepted": 2, "angle_from_the_leaving_atom": 80}], "imaginary_modes_counted_as_real_per_cm": ["13i"]}, {"point": "saddle 2", "what": "Between the two ends of its descents, Ge5–O6 forms, Ge2–Ge5 breaks, O6–O7 breaks and H12 moves from O1 to O7.", "unstable_mode_per_cm": "452i", "that_mode_mostly_changes": ["O6–O7", "Ge5–O6"], "free_energy_at_25_C_kJ_per_mol": {"ωB97M-V": 108.3, "PBE0-D3(BJ)": 95.0, "r²SCAN-D4": 65.5, "LC-ωPBE-D3(BJ)": 129.0, "ωB97M-V in C-PCM": 110.6}, "energy_without_thermal_terms_by_ωB97M-V_kJ_per_mol": 45.4, "centre": "Ge2", "centre's_charge": 0.66, "centre's_neighbours": [{"atoms": "Ge2–Ge5", "group": "GeH₃(O), which leaves", "length_ang": 2.621, "bond_order": 0.65, "charge": 0.15}, {"atoms": "Ge2–O1", "group": "OH", "length_ang": 1.94, "bond_order": 0.54, "charge": -0.83, "hydrogen_bonds_accepted": 2, "angle_from_the_leaving_atom": 150}, {"atoms": "Ge2–Ge3", "group": "GeH₃", "length_ang": 2.451, "bond_order": 0.93, "charge": 0.23, "angle_from_the_leaving_atom": 102}, {"atoms": "Ge2–Ge4", "group": "GeH₃", "length_ang": 2.474, "bond_order": 0.9, "charge": 0.2, "angle_from_the_leaving_atom": 95}, {"atoms": "Ge2–O6", "group": "O(Ge)(O)", "length_ang": 1.916, "bond_order": 0.57, "charge": -0.54, "hydrogen_bonds_accepted": 0, "angle_from_the_leaving_atom": 66}], "other_changing_bonds": [{"atoms": "Ge5–O6", "length_ang": 2.529, "bond_order": 0.2}, {"atoms": "O6–O7", "length_ang": 1.637, "bond_order": 0.79}]}, {"point": "the products' complex", "molecules": "Ge₄H₁₀O₂ + NH₃ + 4 H₂O", "free_energy_at_25_C_kJ_per_mol": {"ωB97M-V": -345.6, "PBE0-D3(BJ)": -330.4, "r²SCAN-D4": -340.3, "LC-ωPBE-D3(BJ)": -344.2, "ωB97M-V in C-PCM": -331.0}, "energy_without_thermal_terms_by_ωB97M-V_kJ_per_mol": -409.7, "centre": "Ge2", "centre's_charge": 0.9, "centre's_neighbours": [{"atoms": "Ge2–Ge5", "group": "GeH₃(O), which leaves", "length_ang": 3.267, "bond_order": 0, "charge": 0.8}, {"atoms": "Ge2–O1", "group": "OH", "length_ang": 1.806, "bond_order": 0.8, "charge": -0.86, "hydrogen_bonds_accepted": 1}, {"atoms": "Ge2–Ge3", "group": "GeH₃", "length_ang": 2.45, "bond_order": 0.93, "charge": 0.25}, {"atoms": "Ge2–Ge4", "group": "GeH₃", "length_ang": 2.441, "bond_order": 0.94, "charge": 0.27}, {"atoms": "Ge2–O6", "group": "O(Ge)", "length_ang": 1.848, "bond_order": 0.67, "charge": -0.89, "hydrogen_bonds_accepted": 2}]}], "barrier": {"at_25_C_kJ_per_mol": {"ωB97M-V": 108.3, "PBE0-D3(BJ)": 95.0, "r²SCAN-D4": 65.5, "LC-ωPBE-D3(BJ)": 129.0, "ωB97M-V in C-PCM": 110.6}, "range_over_the_methods_kJ_per_mol": 63.5, "that_range_as_percent_of_ωB97M-V's_barrier": 59, "by_ωB97M-V_it_runs": "from the separate reactants to saddle 2", "its_parts_by_ωB97M-V_kJ_per_mol": {"energy_in_a_vacuum": 58.3, "the_continuum": -12.9, "zero_point_energy": 4.6, "thermal_enthalpy": -0.1, "minus_T_times_entropy": 58.4}, "the_same_rise_by_the_structures'_B3LYP-D4_kJ_per_mol": 96.1}, "rates": [{"celsius": 25, "barrier_by_ωB97M-V_kJ_per_mol": 108.3, "log10_of_the_rate_per_second_with_1_mol_per_L_of_etchant_with_its_parts_together": {"ωB97M-V": -6.2, "PBE0-D3(BJ)": -3.8, "r²SCAN-D4": 1.3, "LC-ωPBE-D3(BJ)": -9.8, "ωB97M-V in C-PCM": -6.6}}, {"celsius": 80, "barrier_by_ωB97M-V_kJ_per_mol": 119.1, "log10_of_the_rate_per_second_with_1_mol_per_L_of_etchant_with_its_parts_together": {"ωB97M-V": -4.7, "PBE0-D3(BJ)": -2.8, "r²SCAN-D4": 1.6, "LC-ωPBE-D3(BJ)": -7.8, "ωB97M-V in C-PCM": -5.1}}], "another_path": {"mechanism": "oxidation in one step", "points": ["the reactants' complex", {"point": "saddle 3", "what": "Between the two ends of its descents, Ge2–O6 forms, Ge5–O6 forms, Ge2–Ge5 breaks, O6–O7 breaks, H12 moves from O1 to O7 and H26 moves from O6 to N8.", "unstable_mode_per_cm": "488i", "that_mode_mostly_changes": ["O6–O7", "Ge5–O6"], "free_energy_at_25_C_kJ_per_mol": {"ωB97M-V": 111.3, "PBE0-D3(BJ)": 93.8, "r²SCAN-D4": 61.8, "LC-ωPBE-D3(BJ)": 132.7, "ωB97M-V in C-PCM": 110.9}, "energy_without_thermal_terms_by_ωB97M-V_kJ_per_mol": 49.2, "centre": "Ge2", "centre's_charge": 0.66, "centre's_neighbours": [{"atoms": "Ge2–Ge5", "group": "GeH₃(O), which leaves", "length_ang": 2.637, "bond_order": 0.63, "charge": 0.16}, {"atoms": "Ge2–O1", "group": "OH", "length_ang": 1.925, "bond_order": 0.56, "charge": -0.83, "hydrogen_bonds_accepted": 2, "angle_from_the_leaving_atom": 149}, {"atoms": "Ge2–Ge3", "group": "GeH₃", "length_ang": 2.45, "bond_order": 0.94, "charge": 0.24, "angle_from_the_leaving_atom": 101}, {"atoms": "Ge2–Ge4", "group": "GeH₃", "length_ang": 2.472, "bond_order": 0.9, "charge": 0.21, "angle_from_the_leaving_atom": 96}, {"atoms": "Ge2–O6", "group": "O(Ge)(O)", "length_ang": 1.924, "bond_order": 0.56, "charge": -0.53, "hydrogen_bonds_accepted": 1, "angle_from_the_leaving_atom": 65}], "other_changing_bonds": [{"atoms": "Ge5–O6", "length_ang": 2.524, "bond_order": 0.21}, {"atoms": "O6–O7", "length_ang": 1.668, "bond_order": 0.77}]}, "the products' complex"], "barrier_at_25_C_kJ_per_mol": {"ωB97M-V": 111.3, "PBE0-D3(BJ)": 93.8, "r²SCAN-D4": 61.8, "LC-ωPBE-D3(BJ)": 132.7, "ωB97M-V in C-PCM": 110.9}}, "net_reaction": {"about": "That bond's reaction with the neutral reagent, between separate molecules in the continuum with no explicit water, each at 1 mol/L but for water, which is pure. The path's own products may differ from these, as by taking up water. Against eight measured equilibria, ωB97M-V's net reactions are 28 kJ/mol (109%) too favourable for the four in which HF replaces a borate's OH, and 6 (47%) off on average for the rest.", "smiles": "OO + [OH][Ge]([GeH3])([GeH3])[GeH3] >> O + [OH][Ge]([GeH3])([GeH3])[O][GeH3]", "free_energy_at_25_C_kJ_per_mol": {"ωB97M-V": -363.9, "PBE0-D3(BJ)": -346.2, "r²SCAN-D4": -357.1, "LC-ωPBE-D3(BJ)": -361.5, "CCSD(T)": -368.8, "ωB97M-V in C-PCM": -358.4}, "energy_without_thermal_terms_by_ωB97M-V_kJ_per_mol": -378.0}, "starts_in_the_search": 8203, "series": ["Ge–GeH₃, with OH or GeH₃ on the centre, in which what changes is the number of GeH₃ groups on the centre", "Ge(OH)–GeH₃, with SiH₃ or GeH₃ on the centre, in which what changes is the number of GeH₃ groups on the centre", "M(OH) with three M′H₃ groups, one of which leaves, in which what changes is the elements M and M′", "Ge(GeH₃)₂(OH)–GeH₃ with each etchant"], "structures_ang": {"the separate cluster": ["O 1.808 0.984 -0.810", "Ge 0.306 0.133 -0.140", "Ge 0.783 -2.222 -0.567", "Ge 0.159 0.662 2.246", "Ge -1.631 0.958 -1.389", "H 1.740 1.945 -0.694", "H 2.061 -2.662 0.175", "H -0.398 -3.080 -0.070", "H 0.976 -2.472 -2.077", "H 1.419 0.174 2.992", "H 0.029 2.186 2.452", "H -1.077 -0.023 2.864", "H -1.779 2.484 -1.209", "H -2.918 0.277 -0.878", "H -1.479 0.656 -2.895"], "the reactants' complex": ["O -1.145 0.051 0.376", "Ge 0.188 1.344 0.373", "Ge 2.276 0.222 0.978", "Ge -0.565 2.874 2.121", "Ge 0.168 2.374 -1.844", "O -0.837 -1.588 -1.763", "O -0.926 -2.993 -1.449", "N 1.591 -1.373 -2.780", "O 0.463 -3.247 0.840", "O -3.641 1.171 0.543", "O -0.891 -1.562 2.515", "H -1.039 -0.571 -0.392", "H 3.452 1.213 0.857", "H 2.555 -0.984 0.058", "H 2.206 -0.283 2.434", "H 0.510 3.950 2.372", "H -1.876 3.574 1.704", "H -0.812 2.103 3.433", "H 0.403 1.334 -2.956", "H -1.196 3.053 -2.087", "H 1.274 3.446 -1.926", "H -3.456 2.063 0.876", "H -0.417 -3.072 -0.592", "H 2.114 -2.251 -2.735", "H 2.127 -0.682 -2.249", "H 1.598 -1.071 -3.756", "H 1.334 -2.837 0.723", "H 0.003 -2.679 1.510", "H -2.748 0.755 0.464", "H 0.110 -1.496 -2.178", "H -1.065 -0.928 1.769", "H -1.760 -1.912 2.762"], "saddle 1": ["O 2.611 1.664 -1.023", "Ge 1.049 0.780 -0.337", "Ge 1.212 -1.179 -1.780", "Ge -0.668 2.429 -0.889", "Ge 1.744 0.536 1.993", "O -0.801 -1.762 0.970", "O -1.071 -0.433 0.446", "N -2.252 0.623 2.384", "O -2.177 -3.243 -0.934", "O 4.697 0.029 -0.393", "O -2.908 -0.646 -1.487", "H 2.732 2.525 -0.594", "H 1.589 -2.449 -0.991", "H -0.115 -1.442 -2.518", "H 2.310 -0.937 -2.841", "H -0.024 3.833 -0.947", "H -1.275 2.128 -2.277", "H -1.818 2.470 0.136", "H 2.733 -0.644 2.128", "H 2.499 1.816 2.423", "H 0.585 0.307 2.980", "H -1.257 -2.350 0.318", "H -3.231 0.817 2.159", "H -1.668 0.116 1.426", "H -1.804 1.506 2.644", "H -2.229 0.006 3.201", "H -1.551 -3.585 -1.591", "H -2.517 -2.401 -1.323", "H 3.958 0.649 -0.625", "H 4.393 -0.408 0.416", "H -2.214 -0.494 -0.784", "H -2.532 -0.261 -2.293"], "intermediate 1": ["O 3.371 0.283 0.666", "Ge 1.465 -0.005 0.689", "Ge 0.866 0.888 2.876", "Ge 1.568 -2.413 0.326", "Ge 0.800 1.379 -1.216", "O -1.000 -0.424 0.701", "O -1.439 -1.545 1.524", "N -1.950 -1.168 -1.654", "O -2.864 1.391 0.893", "O -3.693 1.108 -1.698", "O 4.219 -0.085 -1.885", "H 3.582 1.192 0.927", "H -0.020 -0.106 3.664", "H 2.112 1.186 3.741", "H 0.065 2.198 2.716", "H 1.317 -3.208 1.624", "H 0.530 -2.858 -0.724", "H 2.972 -2.797 -0.192", "H -0.488 2.181 -0.933", "H 0.548 0.520 -2.475", "H 1.926 2.384 -1.548", "H -1.506 -0.917 -0.696", "H -1.086 -1.318 2.403", "H -2.665 -0.440 -1.859", "H -1.233 -1.166 -2.386", "H -2.391 -2.091 -1.618", "H -2.115 0.709 0.864", "H -2.428 2.237 1.071", "H -4.652 0.967 -1.697", "H -3.455 1.283 -0.751", "H 3.921 0.070 -0.949", "H 3.722 0.564 -2.404"], "saddle 2": ["O 1.597 -0.396 0.130", "Ge -0.032 0.081 1.068", "Ge 0.863 0.613 3.287", "Ge -0.954 -2.209 0.917", "Ge -2.361 1.282 1.099", "O -0.135 1.635 -0.049", "O 1.183 2.081 -0.912", "N -1.381 -0.257 -2.561", "O -0.302 2.272 -3.159", "O 0.952 -1.738 -2.096", "O 3.383 -1.830 1.561", "H 1.924 0.434 -0.270", "H 1.721 1.897 3.221", "H -0.275 0.857 4.303", "H 1.757 -0.518 3.847", "H -1.778 -2.516 2.190", "H -1.908 -2.367 -0.290", "H 0.145 -3.290 0.791", "H -2.481 2.771 1.521", "H -3.190 1.131 -0.207", "H -3.173 0.493 2.176", "H -1.036 0.690 -2.850", "H 1.417 2.893 -0.431", "H -1.933 -0.170 -1.701", "H -0.556 -0.883 -2.387", "H -1.971 -0.655 -3.298", "H 0.315 2.295 -2.382", "H 0.270 2.279 -3.941", "H 1.238 -1.288 -1.250", "H 0.804 -2.664 -1.850", "H 2.734 -1.286 1.040", "H 3.161 -1.638 2.484"], "the products' complex": ["O 0.072 -0.784 1.449", "Ge -1.292 -0.018 0.548", "Ge -2.641 -1.757 -0.528", "Ge -2.263 1.648 2.046", "Ge -1.249 1.736 -2.208", "O -0.426 0.922 -0.787", "O 3.694 -0.539 0.184", "N 0.938 -3.072 0.306", "O 2.163 0.820 2.131", "O 1.759 -0.369 -1.841", "O 1.334 2.755 0.283", "H 0.397 -1.644 1.011", "H -1.800 -2.455 -1.614", "H -3.890 -1.129 -1.173", "H -3.076 -2.788 0.530", "H -1.135 2.524 2.621", "H -3.010 0.949 3.196", "H -3.249 2.530 1.259", "H -2.409 2.573 -1.650", "H -0.142 2.592 -2.834", "H -1.741 0.621 -3.143", "H 0.710 2.107 -0.125", "H 3.238 -0.071 0.920", "H 1.925 -3.243 0.514", "H 0.855 -3.035 -0.713", "H 0.422 -3.899 0.614", "H 3.034 -0.516 -0.545", "H 1.395 0.219 1.957", "H 0.967 0.058 -1.431", "H 1.442 -1.233 -2.144", "H 1.963 1.595 1.560", "H 2.014 2.903 -0.392"], "saddle 3": ["O 1.556 -0.377 -0.187", "Ge 0.081 -0.041 1.004", "Ge 1.157 -0.262 3.193", "Ge -1.177 -2.057 0.323", "Ge -2.036 1.395 1.644", "O 0.142 1.794 0.430", "O 1.516 2.334 -0.346", "N -1.116 2.154 -2.024", "O -1.381 -0.373 -3.196", "O 1.058 -1.397 -2.603", "O 3.227 -2.359 0.592", "H 1.941 0.506 -0.373", "H 2.100 0.937 3.440", "H 0.107 -0.281 4.326", "H 1.997 -1.555 3.306", "H -1.866 -2.659 1.570", "H -2.296 -1.730 -0.693", "H -0.274 -3.147 -0.296", "H -1.853 2.594 2.611", "H -2.938 1.890 0.483", "H -2.909 0.363 2.426", "H -2.026 2.612 -1.920", "H 1.938 2.769 0.414", "H -0.512 2.740 -2.608", "H -1.243 1.215 -2.480", "H -0.677 2.026 -1.078", "H -2.017 -0.865 -2.653", "H -0.504 -0.796 -2.996", "H 1.241 -1.039 -1.688", "H 1.027 -2.359 -2.493", "H 2.631 -1.613 0.319", "H 3.105 -2.418 1.551"]}, "run_times": ["search by a learned potential (OrbMol-v2) plus a model of solvation (32 atoms): 872 s on 32 vCPUs (AMD EPYC).", "convergence of saddles, with the descents to their ends, by B3LYP-D4 in C-PCM water, in PySCF, 3 runs (32 atoms): 1,951 to 3,830 s each on 16 vCPUs (Intel Xeon).", "relaxation of the lowest candidates by B3LYP-D4 in C-PCM water, in PySCF, 3 runs (32 atoms): 769 to 1,052 s each on 16 vCPUs (AMD EPYC).", "vibrations by B3LYP-D4 in C-PCM water, in PySCF, 6 runs (32 atoms): 1,449 to 2,288 s each on 32 vCPUs (AMD EPYC, Intel Xeon).", "search by a learned potential (OrbMol-v2) plus a model of solvation, 3 runs (15 to 17 atoms): 31 to 508 s each on 16 vCPUs (AMD EPYC, Intel Xeon).", "relaxation of the lowest candidates by B3LYP-D4 in C-PCM water, in PySCF, 2 runs (15 to 16 atoms): 80 to 295 s each on 8 vCPUs (AMD EPYC).", "vibrations by B3LYP-D4 in C-PCM water, in PySCF, 3 runs (15 to 17 atoms): 131 to 342 s each on 16 vCPUs (AMD EPYC, Intel Xeon).", "relaxation of the lowest candidates by B3LYP-D4 in C-PCM water, in PySCF, 3 runs (3 to 17 atoms): 17 to 174 s each on 4 vCPUs (AMD EPYC).", "search by a learned potential (OrbMol-v2) plus a model of solvation, 2 runs (3 to 4 atoms): 10 to 60 s each on 4 vCPUs (AMD EPYC).", "vibrations by B3LYP-D4 in C-PCM water, in PySCF, 2 runs (3 to 4 atoms): 7 to 13 s each on 4 vCPUs (AMD EPYC).", "def2-TZVPD single points in PySCF, in four functionals in SMD water, and in ωB97M-V also in C-PCM and a vacuum, 6 runs (32 atoms): 1,013 to 2,096 s each on 8 vCPUs (AMD EPYC, Intel Xeon).", "def2-TZVPD single points in PySCF, in four functionals in SMD water, and in ωB97M-V also in C-PCM and a vacuum, 5 runs (3 to 17 atoms): 18 to 403 s each on 4 vCPUs (AMD EPYC)."]}